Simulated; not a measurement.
{"formula": "NaLi2CuBr4", "space_group": "I-42m", "property": "point defect", "of": {"defect": "Cu on Li's site"}, "method": {"name": "r²SCAN+rVV10 supercell at one k-point, searched from several starting structures in PBEsol, corrected for its size, and set against HSE06's band edges", "program": "VASP 6.6.1, with our DFT code for the band edges and the permittivity, and pydefect 0.10.1 for the correction"}, "notes": ["Charges from +2 to −2 were calculated, in a supercell of 48 atoms whose images lie 11.1 Å apart. There, at one mean-value k-point, away from Γ, VASP relaxed 14 defect structures with PBEsol, and then, with r²SCAN+rVV10, the best at each charge that the defect held. A relaxation stops, often at its first step in the second functional, once it is predicted to gain under 4 meV more in the first or 8 meV in the second, and that gain is counted. One that runs out of steps may have up to 50 meV left. The size correction (after Kumagai and Oba) uses a static permittivity of 4.7.", "Where Cu has a partly filled d or f shell, its levels are less sure, since r²SCAN misplaces such a shell.", "The remaining notes are on the crystal's structure and ground state.", "r²SCAN binds monovalent Cu in halides too weakly against divalent Cu and the metal, by 0.3 to 0.5 eV for each Cu atom in our tests against measurement. So it makes the real CuCl, CuBr and CuI unstable, and halides with less Cu too stable.", "r²SCAN+rVV10 puts Cu's and Ag's filled d levels too high, so such a compound's gap is typically 1 to 2 eV too narrow, and can close."], "caution": "Some of these results are doubtful; see the notes after them.", "values": {"host_band_gap_eV": 4.03, "stable_charges": [1, 0], "transition_levels": [{"charges": "+1/0", "above_valence_band_eV": 0.86, "below_conduction_band_eV": 3.17}], "formation_energy_with_fermi_level_at_valence_band_top_eV": {"+1": -0.74, "0": 0.11}, "formation_energy_with_fermi_level_in_mid_gap_eV": 0.11, "growth_for_these_energies": {"chemical_potentials_from_elements_at_0_K_eV": {"Cu": 0.0, "Li": -2.76}, "in_equilibrium_with": ["the phases into which the crystal would decompose, in its place", "elemental Cu", "solid Cu₃Br₄ from OQMD", "solid LiBr from the Materials Project"]}, "unpaired_electrons": {"+1": 1, "0": 0}, "capture_of_a_carrier": {"charge_before": 1, "captures": "electron", "zero_phonon_line_eV": 3.17, "relaxation_energy_eV": 0.19, "mean_phonon_energy_meV": null, "huang_rhys_factor": null, "classical_barrier_to_nonradiative_capture_eV": null, "emission_peak_if_radiative_eV": 2.98, "emission_width_at_300_K_eV": 0.23}}, "structure": {"cell": {"a": 6.039, "c": 11.353}, "sites": [["Na", "2a", 0, 0, 0], ["Li", "4d", 0, 0.5, 0.25], ["Cu", "2b", 0, 0, 0.5], ["Br", "8i", 0.2263, 0.2263, 0.3675]], "relaxed_in": "r²SCAN+rVV10", "starting_structure": "a calculated one from the Alexandria database"}, "ground_state": {"method": "r²SCAN+rVV10", "program": "our DFT code", "energy_above_hull_meV_per_atom": 66, "magnetic_order": "none"}, "notes_on_the_results": {"notes": ["Aligned by the mean electrostatic potential, HSE06's valence-band top lies 1.13 eV below r²SCAN+rVV10's, and its conduction-band bottom 0.26 eV above r²SCAN+rVV10's, whose gap is 2.64 eV with the supercell's settings. Unless it is said below, a deep level stays put while those edges move, so its depth changes by that edge's shift.", "At a charge of 0, it has 4 Br at 2.49 Å, where Li had 4 Br at 2.53 Å. At a charge of +1, with one unpaired electron and 84% of the atoms' spin on seven Cu, it has 4 Br at 2.47 Å, where Li had 4 Br at 2.53 Å.", "By these energies the crystal can't form from Br₂ at 1000 K and 1 bar (−1.08 eV for Br), so, of the growths that its competing phases allow, the one that needs the least of that gas is taken, whether or not it is the best. These energies put the crystal 66 meV per atom above its competing phases of other formulas, so it is taken as level with them, which narrows the chemical potentials' range or fixes them.", "At a charge of +1 the defect can capture an electron from the conduction-band bottom, which frees 3.17 eV. The atoms then move, by 1.3 amu^½ Å in mass-weighted distance, and give 0.19 eV to phonons, so the emission peaks at 2.98 eV. Of that relaxation, 0.16 eV is the correction for the cell's size, mostly for the ions' polarisation beyond it. The motion and its forces are only those within the cell. They relax too little within the cell for the phonons' energy to be told from noise, but by a classical estimate the band is 0.23 eV wide at half its height at 300 K. As it came, that energy is 23 meV, for a Huang–Rhys factor of 8.1, which is only for information. The two states' parabolas cross 11.9 eV up, which is the classical barrier to capture without light. Any error in HSE06's gap passes into these energies. This isn't the light of a transition within Cu's own d or f shells, which wasn't calculated. With so little relaxation the barrier can't be told from noise either. In our tests in GaN, this method's emission peaks were 0.15 to 0.9 eV too low.", "With the Fermi level at the valence-band top, the formation energy is 1.63 eV at a charge of +2 and 10.09 eV at −2. By these runs those charges are never stable, and in a larger cell the defect may not keep them.", "With the Fermi level less than 0.74 eV above the valence-band top its energy is below zero, so it would form until it had pushed the Fermi level back. No growth is in equilibrium with so unstable a crystal. Its own atoms' chemical potentials are on average 0.07 eV higher than those that are used, and one element's may be many times that, which would shift the formation energies, but not the levels.", "The level (+1/0) lies inside r²SCAN's own valence band, and would leave the gap if it moved with that edge to HSE06's. An electron that might trap itself beside it wasn't sought. Only the nearest neighbours are listed, so longer bonds may be left out. HSE06 often makes so wide a gap too narrow, by a few tenths of an eV or, in the widest, by over 2 eV, so levels may lie further from one edge or both than is given, and one just inside the true gap may be missed. The edges' error also passes into the formation energies of charged states, and of those with a shallow or localised carrier."], "on_the_method": {"known_error": "This sort of defect wasn't checked systematically, but donors' levels deeper than 0.1 eV were 0.4 eV from measured ones on average, and anion vacancies' 0.6 eV; formation energies were 0.5 eV off for Schottky and Frenkel pairs, nearly all in halides, and a like calculation of neutral oxygen vacancies was 0.8 eV off."}}, "run_times": {"this_property": ["Our DFT code, r²SCAN single point, 2 runs (8 atoms): 10 s (75 k-points) and 13 s (200 k-points) on 4 vCPUs (Intel Xeon).", "Our DFT code, r²SCAN single point with band energies, 3 runs (8 atoms): from 11 s (75 k-points, bands at 3 k-points) to 16 s (75 k-points, bands at 49 k-points) on 4 vCPUs (Intel Xeon), summing to 40 s.", "Our DFT code, HSE06 single point (8 atoms, 75 k-points): 33 s on 16 vCPUs (Intel Xeon).", "Our DFT code, r²SCAN DFPT Γ-point phonons, permittivity and Born charges with their ground state (8 atoms, 75 k-points, further k-points of its own for the field's response): 25 s on 16 vCPUs (Intel Xeon).", "pydefect, finite-size charge corrections, 20 runs: 2 to 3 s each on 4 vCPUs (Intel Xeon), summing to 42 s.", "Its runs, timed or not, include those on the perfect crystal, and any on an element, but not those behind its hull of competing phases."]}}